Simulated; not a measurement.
{"formula": "C2H6MgO6", "space_group": "P2_1/c", "property": "spin–orbit splittings at the band edges", "method": {"name": "r²SCAN with spin–orbit coupling", "program": "dft", "known_error": "In our tests on 11 semiconductors with no atom heavier than tellurium, r²SCAN's split-off energies were typically 5% under the measured ones (in Carrier and Wei, arXiv:cond-mat/0403409), while its gaps are usually too narrow, and its spin splittings have had only one test against measurement (Sakano et al., arXiv:1205.3005)."}, "notes": ["The bands, and so the gap, were made self-consistent with spin–orbit coupling, with no atom moved.", "The crystal has an inversion, which with time reversal keeps every level twofold, so no band's spins are split.", "Coordinates of k are in the reciprocal axes of the conventional cell.", "The remaining notes are on the crystal's structure and ground state.", "The gap in r²SCAN+rVV10 is typically 20 to 30% too narrow, by our tests."], "structure": {"cell": {"a": 8.512, "b": 6.947, "c": 9.375, "beta": 98.28}, "sites": [["Mg", "2a", 0, 0, 0], ["Mg", "2d", 0.5, 0, 0.5], ["H", "4e", 0.0376, 0.1544, 0.275], ["H", "4e", 0.165, 0.0385, 0.622], ["H", "4e", 0.2057, 0.1036, 0.2348], ["H", "4e", 0.2638, 0.6188, 0.4506], ["H", "4e", 0.2947, 0.1015, 0.9865], ["H", "4e", 0.3997, 0.7361, 0.7402], ["C", "4e", 0.1683, 0.6024, 0.0687], ["C", "4e", 0.4815, 0.209, 0.2178], ["O", "4e", 0.0584, 0.7193, 0.0813], ["O", "4e", 0.0935, 0.116, 0.1948], ["O", "4e", 0.2206, 0.0116, 0.9309], ["O", "4e", 0.2829, 0.6368, 0.0005], ["O", "4e", 0.413, 0.1032, 0.298], ["O", "4e", 0.4228, 0.2423, 0.5921]], "relaxed_in": "r²SCAN+rVV10", "starting_structure": "a calculated one from the Materials Project"}, "values": {"r²SCAN_gap_without_the_coupling_eV": 5.56, "r²SCAN_gap_with_the_coupling_eV": 5.56, "valence_top_at": "near k = (0.5, 0.46, 0)", "conduction_bottom_at": "zone-boundary point k = (0, 0.5, 0)", "valence_spin_splitting_meV": 0, "valence_spin_splitting_coefficient_α_eV_Å": 0, "conduction_spin_splitting_meV": 0, "conduction_spin_splitting_coefficient_α_eV_Å": 0}, "ground_state": {"method": "r²SCAN+rVV10", "program": "dft", "energy_above_hull_meV_per_atom": 77, "magnetic_order": "none"}, "notes_on_the_results": {"notes": ["Without the coupling, neither edge is a threefold level that lies clear of the other bands, so no split-off energy is given."]}, "run_times": {"this_property": ["r²SCAN single point, 2 runs (60 atoms): 8 s (24 k-points) and 16 s (72 k-points) on 16 vCPUs (AMD EPYC).", "r²SCAN single point with band energies, 3 runs (60 atoms, 24 k-points): from 12 s (bands at 19 k-points) to 21 s (bands at 69 k-points) on 16 vCPUs (AMD EPYC), summing to 49 s.", "r²SCAN+SOC single point with band energies (60 atoms, 24 k-points, with a search for the band edges over many further k-points): 26 s on 16 vCPUs (AMD EPYC).", "Together these used 26 vCPU-minutes."]}}